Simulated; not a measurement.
{"formula": "TiSiO4", "space_group": "F-43m", "property": "point defect", "of": {"defect": "interstitial Si"}, "method": {"name": "r²SCAN supercell at one k-point, searched from several starting structures in PBEsol, relaxed in VASP, given its energies by single points in our DFT code, corrected for its size, and set against HSE06's band edges", "program": "VASP 6.6.1 for the supercells' structures, with our DFT code for their energies, our DFT code for the band edges and the permittivity, and pydefect 0.10.1 for the correction", "known_error": "This sort of defect wasn't checked systematically, but donors' levels deeper than 0.1 eV were 0.4 eV from measured ones on average, and anion vacancies' 0.6 eV; formation energies were 0.5 eV off for Schottky and Frenkel pairs, nearly all in halides, and a like calculation of neutral oxygen vacancies was 0.8 eV off. All those tests but the oxygen vacancies' had VASP's energies for the supercells, and not our DFT code's. The cells weren't relaxed again in our DFT code, which would usually change the energies only slightly. A capture's relaxation and emission peak are more sensitive to that."}, "notes": ["The remaining notes are on the crystal's structure and ground state.", "In a wide-gap oxide of Ti, V, Nb, Ta, Mo or W, the gap in r²SCAN is typically 0 to 15% below the measured edge of absorption, by our tests."], "caution": "Some of these results are doubtful; see the notes after them.", "values": {"host_band_gap_eV": 5.86, "stable_charges": [2, 1, 0], "further_charges_may_be_stable": true, "transition_levels": [{"charges": "+2/+1", "above_valence_band_eV": 2.44, "below_conduction_band_eV": 3.42}, {"charges": "+1/0", "above_valence_band_eV": 4.45, "below_conduction_band_eV": 1.4}], "formation_energy_with_fermi_level_at_valence_band_top_eV": {"+2": -2.24, "+1": 0.2, "0": 4.65}, "formation_energy_with_fermi_level_in_mid_gap_eV": 3.13, "growth_for_these_energies": {"favours_the_defect": "most", "chemical_potentials_from_elements_at_0_K_eV": {"Si": -1.06}, "in_equilibrium_with": ["the phases into which the crystal would decompose, in its place", "solid SiO₂ from the Materials Project", "solid TiO₂ from the Materials Project", "solid Ti₅O₉"]}, "opposite_growth": {"chemical_potentials_from_elements_at_0_K_eV": {"Si": -6.86}, "in_equilibrium_with": ["the phases into which the crystal would decompose, in its place", "O₂ gas at 1000 K and 1 bar", "solid SiO₂ from the Materials Project"], "adds_to_formation_energy_eV": 5.8}, "unpaired_electrons": {"+2": 0, "+1": 1, "0": 0}, "capture_of_a_carrier": {"charge_before": 2, "captures": "electron", "zero_phonon_line_eV": 3.42, "relaxation_energy_eV": 1.21, "mean_phonon_energy_meV": null, "huang_rhys_factor": null, "classical_barrier_to_nonradiative_capture_eV": null, "emission_peak_if_radiative_eV": 2.21, "emission_width_at_300_K_eV": 0.68}}, "structure": {"cell": {"a": 7.89}, "sites": [["Ti", "4a", 0, 0, 0], ["Si", "4c", 0.25, 0.25, 0.25], ["O", "16e", 0.1316, 0.1316, 0.1316]], "relaxed_in": "r²SCAN", "starting_structure": "a calculated one from the Alexandria database"}, "ground_state": {"method": "r²SCAN", "program": "our DFT code", "energy_above_hull_meV_per_atom": 85, "magnetic_order": "none"}, "notes_on_the_results": {"notes": ["Charges from +4 to 0 were calculated, in a supercell of 48 atoms whose images lie 11.2 Å apart. There, at one mean-value k-point, away from Γ, VASP relaxed 20 defect structures with PBEsol, and then, with r²SCAN, the best at each charge that the defect held. A relaxation stops, often at its first step in the second functional, once it is predicted to gain under 4 meV more in the first or 8 meV in the second, and that gain is counted. One that runs out of steps may have up to 50 meV left. The size correction (after Kumagai and Oba) uses a static permittivity of 4.7.", "Aligned by the mean electrostatic potential, HSE06's valence-band top lies 0.76 eV below r²SCAN's, and its conduction-band bottom 0.55 eV above r²SCAN's, whose gap is 4.55 eV with the supercell's settings. Unless it is said below, a deep level stays put while those edges move, so its depth changes by that edge's shift.", "The formation energies and levels are from single points in our DFT code with r²SCAN, at the same k-point, on the structures that VASP relaxed: the perfect cell's and the defect's at charges of +2, +1 and 0. The elements' energies are our DFT code's too, as the chemical potentials are. The structures, the spins, the orbitals that decide which states count and the relaxation that follows a capture are VASP's. So are r²SCAN's own gap and band edges above, and the energy by which the perfect crystal traps a carrier, which therefore compares only roughly with the energies here.", "At a charge of +2, it has 2 O at 1.76 Å. At a charge of +1, with one unpaired electron and 91% of the atoms' spin on one Ti, it has 2 O at 1.71 Å. At a charge of 0, it has 2 O at 1.86 Å, and 2 O atoms have moved 0.7 to 0.8 Å away from it.", "These energies put the crystal 85 meV per atom above its competing phases of other formulas, so it is taken as level with them, which narrows the chemical potentials' range or fixes them. From its element at 0 K, whatever else that would form, it costs 1.06 eV less.", "At a charge of +2 the defect can capture an electron from the conduction-band bottom, which frees 3.42 eV. The atoms then move, and give 1.21 eV to phonons, so the emission peaks at 2.21 eV. Of that relaxation, 0.33 eV is the correction for the cell's size, mostly for the ions' polarisation beyond it. The motion and its forces are only those within the cell. By the forces that set off that motion, the phonons' mean energy is 52 meV, and so the Huang–Rhys factor is 23. That makes the band 0.59 eV wide at half its height in the cold, and 0.68 eV at 300 K. The two states' parabolas cross 1.0 eV up, which is the classical barrier to capture without light. Any error in HSE06's gap passes into these energies. The atoms' path between the two charges isn't known, so the phonons' energy, the Huang–Rhys factor and the barrier can't be trusted. The electron is taken from its band's edge, though by this method it first traps itself in this crystal, by 0.82 eV, which would lower the zero-phonon line by as much. In our tests in GaN, this method's emission peaks were 0.15 to 0.9 eV too low.", "At a charge of 0 at least one starting structure didn't settle, or rearranged the whole cell, and is left out. No run was made at a negative charge, since the search stops where PBEsol shows no level of the defect's own for more electrons, so such a state isn't ruled out.", "O₂ is taken as no richer than at 1000 K and 1 bar, and all else is at 0 K. With the Fermi level less than 1.12 eV above the valence-band top its energy is below zero, so it would form until it had pushed the Fermi level back. No growth is in equilibrium with so unstable a crystal. Its own atoms' chemical potentials are on average 0.08 eV higher than those that are used, and one element's may be many times that, which would shift the formation energies, but not the levels.", "The size correction reaches 1.8 eV, so the energy at a charge of +2 is less sure. Each charge's spin was chosen at a k-point that splits degenerate levels, and in PBEsol unless another came close there, so a higher one may be the true one. Only its likeliest places were calculated, so a lower one may have been missed. Only the nearest neighbours are listed, so longer bonds may be left out. In such a compound of Ti, HSE06's gap may be too wide as well as too narrow, and the levels' depths err with it. The edges' error also passes into the formation energies of charged states, and of those with a shallow or localised carrier."]}, "run_times": {"this_property": ["Our DFT code, r²SCAN single point (6 atoms, 4×4×4 k-mesh): 4 s on 4 vCPUs (AMD EPYC).", "Our DFT code, HSE06 single point (6 atoms, 4×4×4 k-mesh): 13 s on 16 vCPUs (AMD EPYC).", "Our DFT code, r²SCAN single point with band energies (6 atoms, 6×6×6 k-mesh, bands at 4 k-points): 5 s on 4 vCPUs (AMD EPYC).", "Our DFT code, r²SCAN DFPT Γ-point phonons, permittivity and Born charges with their ground state (6 atoms, 4×4×4 k-mesh, further k-points of its own for the field's response): 20 s on 4 vCPUs (AMD EPYC).", "pydefect, finite-size charge corrections, 17 runs: 2 to 3 s each on 4 vCPUs (AMD EPYC), summing to 35 s.", "Our DFT code, r²SCAN single point, 4 runs (1 k-point): from 16 s (49 atoms, charged cell) to 35 s (48 atoms) on 4 vCPUs (Intel Xeon), summing to 1.7 min.", "Its runs, timed or not, include those on the perfect crystal, and any on an element, but not those behind its hull of competing phases."]}}